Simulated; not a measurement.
{"material": "amorphous Mo₇₂Ni₁₆Nb₁₂", "nominal_atomic_percent": {"Mo": 72.0, "Nb": 12.0, "Ni": 16.0}, "how_its_cells_were_made": "The learned potential PET-MAD-S 1.6 cooled 6 melts of about 100 atoms (starting temperature 2100 to 2300 K) at 16 to 53 K/ps, with its pressure corrected to DFT's, to 45% of their starting temperature, and then to 300 K in a few ps. VASP, in r²SCAN at one k-point, without spin, then relaxed each glass's atoms and volume at 0 K. So fast a quench leaves more disorder than a real glass has, and the composition may really crystallise or unmix.", "cells": 5, "density": {"method": "The volume that VASP's r²SCAN gave after the learned potential's quench.", "known_error": "Against 31 measured amorphous metals it was 3% high on average, and its root-mean-square error in a change was 9%.", "g_per_cm3": 9.64}, "resistivity": {"method": "Calculated by the Kubo–Greenwood formula, in r²SCAN without spin, by our plane-wave PAW DFT code, at 500 eV on a shifted 3×3×3 mesh. The formula's delta function is broadened to a half-width of 0.1 eV at 1/e of its height. The cells' conductivities are averaged over the axes and then over the cells. The structure is VASP's relaxed one, with no thermal motion, so the temperature enters only by the Fermi function. Spin–orbit coupling, localisation beyond the cell, and a real sample's impurities, voids and surfaces are left out.", "known_error": "It narrowly missed our bar on 93 measured amorphous metals with under 40% of Mn, Fe and Co. It was about 10% low on average, and the root-mean-square error of the logarithm was 26% (32% among films), against 53% for one constant. By a split made afterwards, the 71 that are based on transition metals give 21% against 28%, with 83% of clearly different pairs in the right order, where our bar is 85%. All ten that measure over 300 µΩ cm came out at 0.4 to 0.7 of that. Only one of the 93 held nitrogen, and none was a boride or phosphide of an early transition metal.", "numerical_tests": "In tests on other cells, a 4×4×4 mesh moved seven resistivities by −2 to +7%. In PBEsol, 200 atoms moved three glasses' by about 1%, and raised a better conductor's by 19%. Our own sum on VASP's matrix elements agreed within 3% in three cells, in r²SCAN and PBEsol.", "cautions": ["Some of these results are doubtful; see the notes after them."], "at_300_k_microohm_cm": 112.0, "its_standard_error_over_the_cells": 1.0, "by_cell_microohm_cm": {"1": 111.0, "2": 110.0, "3": 110.0, "4": 115.0, "5": 114.0}, "at_other_broadenings_microohm_cm": {"0.05 eV": 114.0, "0.2 eV": 109.0, "0.4 eV": 105.0}, "notes_on_the_results": {"cautions": ["In cell 5, Bragg reflections are stronger than in most of our glasses, and such partial order can lower the resistivity.", "In cells 4 and 5, the program found no broadening at which the conductivity is level at 300 K.", "Among the checked alloys that were calculated at 100 to 200 µΩ cm, one constant did as well as this method (22%), so a small difference from another such alloy may not be real."]}}, "thermal_conductivity": {"method": "The electrons' part is from the same Kubo–Greenwood sums, in r²SCAN without spin, by our plane-wave PAW DFT code. The vibrations' part is by the harmonic theory of Allen and Feldman, in r²SCAN without spin, by our plane-wave PAW DFT code. That relaxed the atoms of cells 1 and 2 again, and found the force constants by perturbation theory, at 500 eV and Γ with the levels smeared by 0.2 eV. They were interpolated to 4×4×4 wavevectors, and the theory's delta function was given a standard deviation of 0.55 meV. The structure is frozen at every temperature. Anharmonicity and the long free paths of sound waves are left out.", "known_error": "It failed our check on 17 totals from laboratories, with a root-mean-square error of the logarithm of 44%, against 42% for a guess from one resistivity for all. Without one paper's three Fe–Sn films, whose values are indirect, those are 27 and 39%. By a split made afterwards, the seven non-magnetic ones, all bulk glasses of Zr or Pd, give 9 and 15%, but are too few to judge by. The electrons' part has the resistivity's error. In five non-magnetic glasses the vibrations' part was 0.4 to 0.8 of what the measured total leaves after the Wiedemann–Franz law. Only room temperature was compared.", "total_at_300_k_w_per_m_k": 7.41, "electrons_part_at_300_k_w_per_m_k": 6.57, "their_lorenz_number_v2_per_k2": 2.45e-08, "vibrations_part_at_300_k_w_per_m_k": 0.83, "total_by_temperature_w_per_m_k": {"100 K": 2.82, "150 K": 4.02, "200 K": 5.16, "250 K": 6.28, "300 K": 7.41, "400 K": 9.67, "500 K": 12.0, "600 K": 14.3}}, "thermopower": {"method": "The same Kubo–Greenwood sums, in r²SCAN without spin, by our plane-wave PAW DFT code.", "known_error": "It isn't converged in the mesh or the broadening, and halving or doubling that flipped its sign in about a third of 270 alloys. In three papers' nine glasses, eight of them based on Ca or Ga, its sign was right, and its root-mean-square error was 4 µV/K, against 6 for guessing zero. It didn't follow their changes with composition.", "at_300_k_microvolt_per_k": 3.0, "its_standard_error_over_the_cells": 1.0, "at_other_broadenings_microvolt_per_k": {"0.05 eV": 3.1, "0.2 eV": 1.7}}, "density_of_states": {"method": "Our sums over the same levels, in r²SCAN without spin, by our plane-wave PAW DFT code, each broadened by exp(−x²/s²) with s = 0.15 eV, and counting both spins.", "known_error": "It wasn't checked against measurements. A measured Sommerfeld coefficient is larger than the bare one, by the electrons' coupling to vibrations and spins.", "at_the_fermi_level_per_ev_and_atom": 0.85, "bare_sommerfeld_coefficient_mj_per_k2_and_mole_of_atoms": 2.0, "by_depth_below_the_fermi_level_per_ev_and_atom": {"0.5 eV": 1.03, "1 eV": 1.18, "1.5 eV": 1.31, "2 eV": 1.42, "2.5 eV": 1.54, "3 eV": 1.55, "3.5 eV": 1.22, "4 eV": 1.1, "4.5 eV": 1.21, "5 eV": 0.55, "5.5 eV": 0.19, "6 eV": 0.11, "6.5 eV": 0.09, "7 eV": 0.06, "7.5 eV": 0.02, "8 eV": 0.0}}, "thermodynamics": {"method": "Our harmonic sums over the modes of cells 1 and 2, in r²SCAN without spin, by our plane-wave PAW DFT code, at constant volume and with no part for electrons or spins.", "known_error": "They weren't checked against measurements. They leave out anharmonicity, expansion, the glass transition and the configurational entropy.", "heat_capacity_j_per_g_k": {"100 K": 0.176, "150 K": 0.223, "200 K": 0.244, "250 K": 0.256, "300 K": 0.262, "400 K": 0.269, "500 K": 0.272, "600 K": 0.274}, "vibrational_entropy_at_300_k_j_per_k_and_mole_of_atoms": 33.5, "zero_point_energy_mev_per_atom": 31.0}, "notes_on_the_results": {"remarks": ["3 of the 6 melts showed Bragg peaks at first, and ended amorphous only when cooled again, faster.", "One melt gave no relaxation. The relaxation stalled."]}, "run_times": ["r²SCAN ground state and Kubo–Greenwood sums in our DFT code, 5 runs (100 atoms): 350 to 400 s each on 16 vCPUs (AMD EPYC).", "r²SCAN relaxation, perturbation theory and Allen–Feldman sums in our DFT code, 2 runs (100 atoms): 887 to 925 s each on 16 vCPUs (AMD EPYC)."]}